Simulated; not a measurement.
{"formula": "SrAu2Te2", "space_group": "I4_1/amd", "property": "refractive index and optical absorption", "method": {"name": "r²SCAN+rVV10 by independent particles, moved to HSE06's gap, without excitons, local fields, phonons or spin–orbit coupling", "program": "dft", "known_error": "In our tests on 54 crystals with direct gaps over 1.2 eV, it missed the refractive index measured below the gap by 3% on average, while Abbe numbers were about a quarter too high, and absorption near the edge was often only half the measured."}, "notes": ["If p, d or f levels of Au and Te form a band edge, spin–orbit coupling mixes them, which can brighten a weak or forbidden transition, though not one that parity forbids, and can shrink the spread between polarisations.", "The onsets share the error of HSE06's gap. In our tests on 150 semiconductors to which it gave 1 to 4 eV, HSE06 missed the measured gap by 0.3 eV on average, and was up to about 1 eV too narrow in ionic ones.", "Coordinates of k are in the reciprocal axes of the conventional cell.", "The remaining notes are on the crystal's structure and ground state.", "The gap in r²SCAN+rVV10 is typically 20 to 30% too narrow, by our tests.", "With spin–orbit coupling a gap in r²SCAN+rVV10 is usually too narrow, so it needn't be nearer the real one than the gap without."], "caution": "Some of these results are doubtful; see the notes after them.", "values": {"refractive_index_at_long_wavelengths": 2.72, "electronic_permittivity": 7.4, "refractive_index_at_589_nm": 3.03, "refractive_index_at_589_nm_by_polarisation": {"across c": 2.91, "along c": 3.27}, "birefringence_at_long_wavelengths": 0.236, "birefringence_at_589_nm": 0.353, "abbe_number": null, "onset_of_direct_absorption_at_1_per_μm_eV": 2.03, "onset_above_band_gap_eV": 0.12, "onset_of_direct_absorption_at_10_per_μm_eV": 3.03, "direct_absorption_at_589_nm_per_μm": 1.2, "efficiency_of_an_ideal_solar_cell_0.5_μm_thick_by_direct_absorption_percent": 19.3}, "structure": {"origin_choice": 2, "cell": {"a": 6.636, "c": 14.209}, "sites": [["Sr", "4a", 0, 0.75, 0.125], ["Au", "8d", 0, 0, 0.5], ["Te", "8e", 0, 0.25, 0.1102]], "relaxed_in": "r²SCAN+rVV10", "starting_structure": "a guess, made by putting other elements into a structure that a learned potential had relaxed, and scaling its cell"}, "ground_state": {"method": "r²SCAN+rVV10", "program": "dft", "energy_above_hull_meV_per_atom": 125, "magnetic_order": "none"}, "notes_on_the_results": {"notes": ["Every transition is moved up by 0.51 eV, which makes the least direct gap 1.92 eV, as in HSE06. That is also its band gap.", "The transition across r²SCAN+rVV10's least direct gap, at the zone-boundary point k = (0, 0, 1), is weak: its Kane energy 2|p|²/m is 0.71 eV, as a mean over polarisations (0.00 across c and 2.1 along c). Several states lie at each end, and the Kane energy is summed over those at one end. The first transition at that point whose mean Kane energy is 1 eV or more lies 1.23 eV higher.", "Some polarisation reaches 1 per μm at 1.93 eV, and at 2.74 eV all of them do, a spread of 0.81 eV. By axis, it is first reached at 2.74 eV across c and 1.93 eV along c.", "Up to 9 eV, the mean ε₂, smoothed by 0.1 eV, has a peak of 16 at 4.1 eV.", "Light of 589 nm lies above the direct gap, so the index there is the real part of a complex one, which we haven't tested and which can change fast with the wavelength. The mean index rises by 0.2306 from 656 to 486 nm, for an Abbe number of 8.8, which doesn't count, since the crystal absorbs at or near those wavelengths.", "Sunlight (AM1.5G) offers 16.6 mA/cm² above the band gap of 1.92 eV, of which a film 500 nm thick on a mirror, with no reflection at its front, absorbs 13.0. With only the radiative loss of a perfect absorber with that gap, a film's efficiency would be 19.3%.", "Spin–orbit coupling, which is left out, narrows the least direct gap by 0.12 eV, and may move the onsets by as much."]}, "run_times": {"this_property": ["HSE06 single point with band energies (10 atoms, 75 k-points, bands at 5 k-points): 36 s on 16 vCPUs (AMD EPYC).", "r²SCAN+rVV10 single point with independent-particle optics (10 atoms, 75 k-points, 145 bands, k·p interpolation between the k-points): 35 s on 4 vCPUs (AMD EPYC).", "r²SCAN+rVV10 single point with independent-particle optics (10 atoms, 75 k-points, 1 k-point for the optics, 27 empty bands): 19 s on 4 vCPUs (AMD EPYC).", "Together these used 13 vCPU-minutes."]}}